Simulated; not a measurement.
{"subject": "Diffusion of W along the Σ5 (210)[001] symmetric tilt boundary of Mo (bcc)", "series": ["Solutes and the host's own atoms diffusing along the Σ5 (210)[001] symmetric tilt boundary of Mo (bcc), in which the moving element changes", "Diffusion of W along grain boundaries of Mo (bcc), in which the boundary changes", "Diffusion of W along the Σ5 (210)[001] symmetric tilt boundary of metals, in which the host changes"], "method": "Plane-wave PAW r²SCAN, at a cutoff of 450 eV, with no spin–orbit coupling, zero-point energy, tunnelling or entropy. The periodic cell has 146 sites and one defect, 7.0 Å from its images. Its size is fixed, as are the atoms at its second boundary, 13.1 Å away. The perfect crystal's cell has 128 sites, and meshes that are about as dense. A learned potential proposed the defect's forms and the hops between them, some of several atoms at once, within about 4.5 Å of the boundary. An optimiser of ours then relaxed on r²SCAN's forces the forms that might be lowest, and the forms and saddles of the lowest routes, aiming at 0.03 eV/Å, on 4 k-points and with a Gaussian smearing of 0.25 eV. Those runs had no spin. It passed by those of the host's hops that the potential, corrected by the case's DFT results, put about 0.3 eV or more under their route's top. For some lesser hop it found only a path that stays under the route's top, and no saddle. Hops in which atoms pass from site to site in a ring round the cell were left out. Each relaxed hop was traced from end to end, in steps that move no atom by more than about 1 Å, so a short one may have no points but its ends and its top. No frequencies were calculated. Each energy is a single point on 24 k-points, with a search for lower electronic states, extrapolated from a smearing of 0.15 eV. There the program solves a few k-points and interpolates to the rest, and the search's trials take a coarser mesh. The other methods are such single points on r²SCAN's deciding structures, on 24 k-points, scaled to their own volume of Mo: PBEsol (330 eV, lengths × 0.9932) and RPBE (330 eV, lengths × 1.008). Lengths, charges and moments are r²SCAN's. A route is a chain of hops that carries W on without end, at least partly along the named direction, and its migration barrier is its highest point over that defect's lowest form. A guest and its vacancy or extra atom travel together, within about half the cell's width, so routes on which they part are left out. Each activation energy counts from the lowest state in its own cell, so where the boundary binds the mover it can have a higher one than the crystal and still carry more. An activation energy adds the cost of forming that defect from the lowest state of W in the same cell, with the host's atoms taken from or given to the perfect crystal.", "known_errors": "In random cases without a gap, a second search, twice as hard and on another potential, changed the easiest direction's value by 0.03 eV on average (2% of the mean value), and by over 0.1 eV in 4 of 32, and the other direction's by 0.02 eV on average (1% of the mean value), and by over 0.1 eV in 3 of 32. In tests, mostly of metals' grain boundaries, a new search in a cell of about twice the area changed the easiest direction's value by 0.15 eV on average (8% of the mean value), and by over 0.1 eV in 7 of 12, and the other direction's by 0.13 eV on average (6% of the mean value), and by over 0.1 eV in 3 of 11. One ordered boundary or interface at 0 K isn't a real one, which is more disordered and has many routes.", "lab_check": "This sort missed its lab check, of activation energies in metals. Differences between guests in one metal were off by 0.41 eV, or 148% of their measured size. Differences between metals' self-diffusion were off by 0.50 eV, or 54% of their measured size. Most guests' measurements are of the triple product, which includes segregation, and were compared with the route's top over the guest in the perfect crystal. The median of three of our higher-energy boundaries stood for a polycrystal. Each was taken in its easiest direction, though a real polycrystal needs the harder ones too.", "clean_boundary": {"method": "r²SCAN", "crystal": "bcc", "sigma": 5, "disorientation_deg": 36.87, "energy_J_m2": 2.16, "excess_volume_A": 0.24, "work_of_separation_J_m2": 4.6, "roomiest_hole_radius_A": 2.07, "roomiest_hole_radius_in_the_bulk_A": 1.76, "repeat_in_coincidence_cells": 4, "found_by": "A search of 8,089 trials on interatomic potentials, ranked by the learned PET-MAD, varied the grains' slide, the boundary's number of atoms and its repeat, at the crystal's composition. r²SCAN relaxed the lowest candidates, and this is the lowest of those that ended soundly, or the simplest that ties with it. Another form lies within 3% of its energy."}, "doubts": ["Some of these results are doubtful; see the notes after them."], "in_the_perfect_crystal": [{"defect": "W on a site", "searched": {"PET-MAD": {"starts": 5, "forms": 1}, "r²SCAN": {"forms": 1}}, "forms": [{"form": "A", "W": {"neighbours_A": {"Mo": [2.73, 2.73, 2.73, 2.73, 2.73, 2.73, 2.73, 2.73, 3.15, 3.15, 3.15, 3.15, 3.15, 3.15]}, "next_atom_beyond_those_A": 4.46, "Voronoi_volume_A3": 15.7, "from_the_nearest_Mo_site_A": 0.0, "Bader_charge_e": -0.18}, "over_the_lowest_form_eV": {"r²SCAN": 0.0}}], "lowest_form_over_the_lowest_state_of_W_here_eV": {"r²SCAN": 0.0, "PBEsol": 0.0, "RPBE": 0.0}}, {"defect": "W in place of Mo, with one Mo vacancy", "searched": {"PET-MAD": {"starts": 25, "forms": 6, "paths": 16}, "r²SCAN": {"forms": 6, "paths": 1}}, "forms": [{"form": "A", "W": {"neighbours_A": {"Mo": [2.71, 2.71, 2.71, 2.71, 2.75, 2.75, 2.75, 2.75, 3.14, 3.14, 3.14, 3.14, 3.18]}, "next_atom_beyond_those_A": 4.41, "Voronoi_volume_A3": 15.9, "from_the_nearest_Mo_site_A": 0.03, "Bader_charge_e": -0.25}, "emptiest_Mo_site_before_it_was_emptied": {"neighbours_A": {"Mo": [2.73, 2.73, 2.73, 2.73, 2.73, 2.73, 2.73, 2.73, 3.15, 3.15, 3.15, 3.15, 3.15, 3.15]}, "next_atom_beyond_those_A": 4.46, "Voronoi_volume_A3": 15.6}, "nearest_atom_to_that_site_now_A": 2.71, "W_to_that_A": 3.12, "over_the_lowest_form_eV": {"r²SCAN": 0.0}}, {"form": "B", "W": {"neighbours_A": {"Mo": [2.7, 2.71, 2.71, 2.73, 2.73, 2.73, 2.73, 3.12, 3.13, 3.13, 3.16, 3.16, 3.16]}, "next_atom_beyond_those_A": 4.43, "Voronoi_volume_A3": 17.1, "from_the_nearest_Mo_site_A": 0.02, "Bader_charge_e": -0.12}, "emptiest_Mo_site_before_it_was_emptied": {"neighbours_A": {"Mo": [2.73, 2.73, 2.73, 2.73, 2.73, 2.73, 2.73, 2.73, 3.15, 3.15, 3.15, 3.15, 3.15, 3.15]}, "next_atom_beyond_those_A": 4.46, "Voronoi_volume_A3": 15.6}, "nearest_atom_to_that_site_now_A": 2.7, "W_to_that_A": 2.71, "over_the_lowest_form_eV": {"r²SCAN": 0.05}}], "lowest_form_over_the_lowest_state_of_W_here_eV": {"r²SCAN": 3.06, "PBEsol": 2.97, "RPBE": 2.76}, "main_hops": [{"hop": 1, "between_forms": ["B", "B"], "atoms_that_move_A": [["W", 2.69]], "W_at_the_top": {"neighbours_A": {"Mo": [2.67, 2.67, 2.67, 2.67, 2.67, 2.67]}, "next_atom_beyond_those_A": 3.37, "Voronoi_volume_A3": 19.4, "Bader_charge_e": -0.01}, "top_over_its_two_ends_eV": {"r²SCAN": [1.6, 1.6]}, "top_over_the_lowest_form_eV": {"r²SCAN": 1.65}}], "lowest_route_in_any_direction": {"hops_in_a_repeat": 5, "repeat_A": 2.74, "highest_hop": 1, "migration_barrier_eV": {"r²SCAN": 1.65, "PBEsol": 1.5, "RPBE": 1.45}}}, {"defect": "W as an interstitial, or on a site beside an interstitial Mo atom", "not_calculated": "The learned potential put this defect's forms, and any routes that it found, over 1 eV above another's."}], "at_the_boundary": [{"defect": "W on a site", "searched": {"PET-MAD": {"starts": 43, "forms": 27}, "r²SCAN": {"forms": 17}}, "forms": [{"form": "A", "W": {"height_A": 3.65, "neighbours_A": {"Mo": [2.71, 2.71, 2.73, 2.74, 2.77, 2.78, 2.8, 2.83, 3.05, 3.12, 3.15, 3.15, 3.17, 3.18]}, "next_atom_beyond_those_A": 4.38, "Voronoi_volume_A3": 16.0, "from_the_nearest_Mo_site_A": 0.01, "Bader_charge_e": -0.14}, "over_the_lowest_form_eV": {"r²SCAN": 0.0}}, {"form": "B", "W": {"height_A": 3.69, "neighbours_A": {"Mo": [2.71, 2.72, 2.73, 2.73, 2.74, 2.76, 2.79, 2.89, 3.05, 3.08, 3.15, 3.15, 3.16, 3.18]}, "next_atom_beyond_those_A": 4.36, "Voronoi_volume_A3": 15.9, "from_the_nearest_Mo_site_A": 0.01, "Bader_charge_e": -0.15}, "over_the_lowest_form_eV": {"r²SCAN": 0.02}}, {"form": "C", "W": {"height_A": 3.05, "neighbours_A": {"Mo": [2.65, 2.65, 2.7, 2.72, 2.72, 2.72, 2.74, 2.74]}, "next_atom_beyond_those_A": 3.11, "Voronoi_volume_A3": 15.6, "from_the_nearest_Mo_site_A": 0.01, "Bader_charge_e": -0.18}, "over_the_lowest_form_eV": {"r²SCAN": 0.06}}], "lowest_form_over_the_lowest_state_of_W_here_eV": {"r²SCAN": 0.0, "PBEsol": 0.0, "RPBE": 0.0}}, {"defect": "W in place of Mo, with one Mo vacancy", "searched": {"PET-MAD": {"starts": 329, "forms": 364, "paths": 931}, "r²SCAN": {"forms": 89, "paths": 34, "further_tops_looked_at": 23}}, "forms": [{"form": "A", "W": {"height_A": 4.38, "neighbours_A": {"Mo": [2.68, 2.71, 2.72, 2.74, 2.74, 2.74, 2.74, 2.75, 3.12, 3.13, 3.15, 3.16, 3.18, 3.22]}, "next_atom_beyond_those_A": 4.39, "Voronoi_volume_A3": 15.7, "from_the_nearest_Mo_site_A": 0.09, "Bader_charge_e": -0.16}, "emptiest_Mo_site_before_it_was_emptied": {"height_A": 0.29, "neighbours_A": {"Mo": [2.51, 2.57, 2.59, 2.64, 2.72, 2.76, 2.78, 2.94, 3.03]}, "next_atom_beyond_those_A": 3.26, "Voronoi_volume_A3": 15.8}, "nearest_atom_to_that_site_now_A": 1.51, "W_to_that_A": 5.04, "host_atoms_well_off_their_sites": 2, "over_the_lowest_form_eV": {"r²SCAN": 0.0}}, {"form": "B", "W": {"height_A": 3.02, "neighbours_A": {"Mo": [2.66, 2.66, 2.69, 2.72, 2.72, 2.73, 2.75, 2.77, 3.12, 3.13, 3.15, 3.15, 3.24, 3.31]}, "next_atom_beyond_those_A": 4.13, "Voronoi_volume_A3": 15.5, "from_the_nearest_Mo_site_A": 0.13, "Bader_charge_e": -0.16}, "emptiest_Mo_site_before_it_was_emptied": {"height_A": 0.29, "neighbours_A": {"Mo": [2.51, 2.57, 2.59, 2.64, 2.72, 2.76, 2.78, 2.94, 3.03]}, "next_atom_beyond_those_A": 3.26, "Voronoi_volume_A3": 15.8}, "nearest_atom_to_that_site_now_A": 1.52, "W_to_that_A": 4.04, "host_atoms_well_off_their_sites": 2, "over_the_lowest_form_eV": {"r²SCAN": 0.03}}, {"form": "C", "W": {"height_A": 3.07, "neighbours_A": {"Mo": [2.61, 2.67, 2.69, 2.7, 2.71, 2.72, 2.73, 2.81, 3.09, 3.14, 3.14, 3.15, 3.3]}, "next_atom_beyond_those_A": 3.94, "Voronoi_volume_A3": 15.6, "from_the_nearest_Mo_site_A": 0.12, "Bader_charge_e": -0.18}, "emptiest_Mo_site_before_it_was_emptied": {"height_A": 0.29, "neighbours_A": {"Mo": [2.51, 2.57, 2.59, 2.64, 2.72, 2.76, 2.78, 2.94, 3.03]}, "next_atom_beyond_those_A": 3.26, "Voronoi_volume_A3": 15.8}, "nearest_atom_to_that_site_now_A": 1.54, "W_to_that_A": 3.35, "host_atoms_well_off_their_sites": 2, "over_the_lowest_form_eV": {"r²SCAN": 0.05}}, {"form": "D", "W": {"height_A": 1.51, "neighbours_A": {"Mo": [2.69, 2.71, 2.74, 2.74, 2.75, 2.77, 2.78, 2.98, 3.14, 3.16, 3.18, 3.2, 3.21, 3.29]}, "next_atom_beyond_those_A": 4.21, "Voronoi_volume_A3": 16.5, "from_the_nearest_Mo_site_A": 0.12, "Bader_charge_e": -0.11}, "emptiest_Mo_site_before_it_was_emptied": {"height_A": 0.29, "neighbours_A": {"Mo": [2.51, 2.57, 2.59, 2.64, 2.72, 2.76, 2.78, 2.94, 3.03]}, "next_atom_beyond_those_A": 3.26, "Voronoi_volume_A3": 15.8}, "nearest_atom_to_that_site_now_A": 1.43, "W_to_that_A": 5.74, "host_atoms_well_off_their_sites": 3, "over_the_lowest_form_eV": {"r²SCAN": 0.13}}, {"form": "E", "W": {"height_A": 1.04, "neighbours_A": {"Mo": [2.54, 2.61, 2.64, 2.67, 2.73, 2.75, 2.77, 3.01, 3.05, 3.14, 3.15, 3.24]}, "next_atom_beyond_those_A": 3.98, "Voronoi_volume_A3": 15.9, "from_the_nearest_Mo_site_A": 0.05, "Bader_charge_e": -0.2}, "emptiest_Mo_site_before_it_was_emptied": {"height_A": 0.29, "neighbours_A": {"Mo": [2.51, 2.57, 2.59, 2.64, 2.72, 2.76, 2.78, 2.94, 3.03]}, "next_atom_beyond_those_A": 3.26, "Voronoi_volume_A3": 15.8}, "nearest_atom_to_that_site_now_A": 1.53, "W_to_that_A": 3.08, "host_atoms_well_off_their_sites": 2, "over_the_lowest_form_eV": {"r²SCAN": 0.13}}, {"form": "F", "W": {"height_A": 1.07, "neighbours_A": {"Mo": [2.46, 2.62, 2.65, 2.65, 2.67, 2.67, 2.97, 2.98, 3.08, 3.1, 3.12, 3.14]}, "next_atom_beyond_those_A": 4.27, "Voronoi_volume_A3": 15.7, "from_the_nearest_Mo_site_A": 0.16, "Bader_charge_e": -0.21}, "emptiest_Mo_site_before_it_was_emptied": {"height_A": 1.04, "neighbours_A": {"Mo": [2.57, 2.63, 2.65, 2.65, 2.69, 2.79, 2.83, 3.03, 3.06, 3.11, 3.13, 3.17, 3.32]}, "next_atom_beyond_those_A": 4.13, "Voronoi_volume_A3": 15.8}, "nearest_atom_to_that_site_now_A": 1.62, "W_to_that_A": 2.65, "host_atoms_well_off_their_sites": 2, "over_the_lowest_form_eV": {"r²SCAN": 1.94}}, {"form": "G", "W": {"height_A": 0.22, "neighbours_A": {"Mo": [2.56, 2.64, 2.67, 2.67, 2.71, 2.72, 2.72]}, "next_atom_beyond_those_A": 3.06, "Voronoi_volume_A3": 16.6, "from_the_nearest_Mo_site_A": 0.26, "Bader_charge_e": -0.15}, "emptiest_Mo_site_before_it_was_emptied": {"height_A": 1.05, "neighbours_A": {"Mo": [2.58, 2.65, 2.65, 2.66, 2.69, 2.72, 2.86, 2.94, 3.05, 3.11, 3.13, 3.18, 3.3]}, "next_atom_beyond_those_A": 4.13, "Voronoi_volume_A3": 15.7}, "nearest_atom_to_that_site_now_A": 1.65, "W_to_that_A": 3.15, "host_atoms_well_off_their_sites": 2, "over_the_lowest_form_eV": {"r²SCAN": 1.99}}, {"form": "H", "W": {"height_A": 1.07, "neighbours_A": {"Mo": [2.6, 2.63, 2.66, 2.66, 2.71, 2.79, 2.98, 3.0, 3.06, 3.16, 3.2, 3.34]}, "next_atom_beyond_those_A": 4.17, "Voronoi_volume_A3": 18.0, "from_the_nearest_Mo_site_A": 0.07, "Bader_charge_e": -0.14}, "emptiest_Mo_site_before_it_was_emptied": {"height_A": 1.51, "neighbours_A": {"Mo": [2.69, 2.69, 2.76, 2.76, 2.79, 2.8, 2.83]}, "next_atom_beyond_those_A": 3.17, "Voronoi_volume_A3": 17.5}, "nearest_atom_to_that_site_now_A": 2.62, "W_to_that_A": 2.62, "over_the_lowest_form_eV": {"r²SCAN": 2.27}}, {"form": "I", "W": {"height_A": 0.41, "neighbours_A": {"Mo": [2.55, 2.57, 2.61, 2.64, 2.65, 2.71, 2.9, 2.94, 3.19]}, "next_atom_beyond_those_A": 3.44, "Voronoi_volume_A3": 18.0, "from_the_nearest_Mo_site_A": 0.16, "Bader_charge_e": -0.12}, "emptiest_Mo_site_before_it_was_emptied": {"height_A": 1.51, "neighbours_A": {"Mo": [2.69, 2.69, 2.76, 2.76, 2.79, 2.8, 2.83]}, "next_atom_beyond_those_A": 3.17, "Voronoi_volume_A3": 17.5}, "nearest_atom_to_that_site_now_A": 2.63, "W_to_that_A": 2.76, "over_the_lowest_form_eV": {"r²SCAN": 2.3}}], "main_hops": [{"hop": 1, "between_forms": ["one that isn't listed", "one that isn't listed"], "atoms_that_move_A": [["Mo", 2.36], ["Mo", 1.38], ["Mo", 1.0]], "Mo_at_the_top": {"height_A": 0.09, "neighbours_A": {"Mo": [2.59, 2.62, 2.7, 2.7], "W": [2.66]}, "next_atom_beyond_those_A": 3.04, "Voronoi_volume_A3": 19.0, "Bader_charge_e": 0.06}, "top_over_the_lowest_form_eV": {"r²SCAN": 2.37}}, {"hop": 2, "between_forms": ["F", "E"], "atoms_that_move_A": [["W", 2.62], ["Mo", 2.27], ["Mo", 1.26], ["Mo", 0.88]], "W_at_the_top": {"height_A": 0.03, "neighbours_A": {"Mo": [2.62, 2.65, 2.66, 2.66, 2.69, 3.03, 3.12, 3.18, 3.21, 3.3]}, "next_atom_beyond_those_A": 3.76, "Voronoi_volume_A3": 18.9, "Bader_charge_e": -0.1}, "top_over_its_two_ends_eV": {"r²SCAN": [0.49, 2.3]}, "top_over_the_lowest_form_eV": {"r²SCAN": 2.43}}, {"hop": 3, "between_forms": ["D", "H"], "atoms_that_move_A": [["Mo", 2.56], ["W", 2.52], ["Mo", 1.51], ["Mo", 0.98], ["Mo", 0.86]], "W_at_the_top": {"height_A": 1.09, "neighbours_A": {"Mo": [2.57, 2.58, 2.75, 2.78, 2.85, 2.86, 2.93, 2.94, 3.04]}, "next_atom_beyond_those_A": 3.49, "Voronoi_volume_A3": 19.1, "Bader_charge_e": -0.13}, "top_over_its_two_ends_eV": {"r²SCAN": [2.56, 0.42]}, "top_over_the_lowest_form_eV": {"r²SCAN": 2.69}}, {"hop": 4, "between_forms": ["G", "I"], "atoms_that_move_A": [["Mo", 2.46], ["Mo", 1.25], ["Mo", 1.04]], "Mo_at_the_top": {"height_A": 1.12, "neighbours_A": {"Mo": [2.56, 2.57, 2.74, 2.75, 2.89, 2.92, 2.96, 3.02, 3.05]}, "next_atom_beyond_those_A": 3.56, "Voronoi_volume_A3": 19.4, "Bader_charge_e": 0.03}, "top_over_its_two_ends_eV": {"r²SCAN": [0.74, 0.42]}, "top_over_the_lowest_form_eV": {"r²SCAN": 2.72}}], "lowest_route_along_[001]": {"hops_in_a_repeat": 22, "repeat_A": {"[001]": 12.6, "[1-20]": 0.0}, "highest_hop": 2, "migration_barrier_eV": {"r²SCAN": 2.43, "PBEsol": 2.41, "RPBE": 2.3}}, "lowest_route_along_[1-20]": {"hops_in_a_repeat": 19, "repeat_A": {"[001]": 0.0, "[1-20]": 7.04}, "highest_hop": 4, "migration_barrier_eV": {"r²SCAN": 2.72, "PBEsol": 2.78, "RPBE": 2.57}}}, {"defect": "W as an interstitial, or on a site beside an interstitial Mo atom", "searched": {"PET-MAD": {"starts": 344, "forms": 156, "paths": 1619}, "r²SCAN": {"forms": 34, "paths": 17, "further_tops_looked_at": 11}}, "forms": [{"form": "A", "W": {"height_A": 3.75, "neighbours_A": {"Mo": [2.72, 2.72, 2.74, 2.75, 2.77, 2.77, 2.78, 2.78, 3.02, 3.13, 3.17, 3.18, 3.19, 3.19]}, "next_atom_beyond_those_A": 3.74, "Voronoi_volume_A3": 16.0, "from_the_nearest_Mo_site_A": 0.1, "Bader_charge_e": -0.13}, "Mo_atom_farthest_off_a_site": {"height_A": 0.16, "neighbours_A": {"Mo": [2.29, 2.46, 2.48, 2.61, 2.75, 2.75]}, "next_atom_beyond_those_A": 3.06, "Voronoi_volume_A3": 15.6, "from_the_nearest_Mo_site_A": 1.7}, "W_to_that_A": 3.74, "host_atoms_well_off_their_sites": 1, "over_the_lowest_form_eV": {"r²SCAN": 0.0}}, {"form": "B", "W": {"height_A": 2.49, "neighbours_A": {"Mo": [2.62, 2.64, 2.66, 2.68, 2.7, 2.71, 2.78, 2.83, 3.08, 3.09, 3.09, 3.11, 3.21]}, "next_atom_beyond_those_A": 4.35, "Voronoi_volume_A3": 15.3, "from_the_nearest_Mo_site_A": 0.06, "Bader_charge_e": -0.2}, "Mo_atom_farthest_off_a_site": {"height_A": 0.14, "neighbours_A": {"Mo": [2.3, 2.41, 2.54, 2.62, 2.76, 2.76]}, "next_atom_beyond_those_A": 3.0, "Voronoi_volume_A3": 15.6, "from_the_nearest_Mo_site_A": 1.7}, "W_to_that_A": 4.44, "host_atoms_well_off_their_sites": 1, "over_the_lowest_form_eV": {"r²SCAN": 0.03}}, {"form": "C", "W": {"height_A": 3.79, "neighbours_A": {"Mo": [2.7, 2.7, 2.7, 2.74, 2.74, 2.74, 2.75, 2.88, 3.04, 3.12, 3.14, 3.15, 3.15, 3.22]}, "next_atom_beyond_those_A": 4.04, "Voronoi_volume_A3": 15.8, "from_the_nearest_Mo_site_A": 0.12, "Bader_charge_e": -0.14}, "Mo_atom_farthest_off_a_site": {"height_A": 0.01, "neighbours_A": {"Mo": [2.32, 2.32, 2.58, 2.59, 2.77, 2.79, 2.92, 2.93, 2.95, 2.96]}, "next_atom_beyond_those_A": 3.75, "Voronoi_volume_A3": 14.5, "from_the_nearest_Mo_site_A": 1.72}, "W_to_that_A": 4.04, "host_atoms_well_off_their_sites": 1, "over_the_lowest_form_eV": {"r²SCAN": 0.05}}, {"form": "D", "W": {"height_A": 1.04, "neighbours_A": {"Mo": [2.67, 2.7, 2.7, 2.7, 2.75, 2.76, 2.78, 2.97, 3.12, 3.13, 3.15, 3.15, 3.21, 3.42]}, "next_atom_beyond_those_A": 4.25, "Voronoi_volume_A3": 16.3, "from_the_nearest_Mo_site_A": 0.14, "Bader_charge_e": -0.13}, "Mo_atom_farthest_off_a_site": {"height_A": 0.16, "neighbours_A": {"Mo": [2.3, 2.41, 2.53, 2.62, 2.75, 2.76]}, "next_atom_beyond_those_A": 3.01, "Voronoi_volume_A3": 15.6, "from_the_nearest_Mo_site_A": 1.7}, "W_to_that_A": 3.13, "host_atoms_well_off_their_sites": 1, "over_the_lowest_form_eV": {"r²SCAN": 0.06}}, {"form": "E", "W": {"height_A": 1.09, "neighbours_A": {"Mo": [2.6, 2.62, 2.71, 2.72, 2.73, 2.8, 2.89, 2.92, 3.05, 3.11, 3.12, 3.15, 3.2]}, "next_atom_beyond_those_A": 3.69, "Voronoi_volume_A3": 16.0, "from_the_nearest_Mo_site_A": 0.1, "Bader_charge_e": -0.15}, "Mo_atom_farthest_off_a_site": {"height_A": 0.0, "neighbours_A": {"Mo": [2.32, 2.32, 2.57, 2.59, 2.77, 2.8, 2.93, 2.95, 2.97], "W": [2.92]}, "next_atom_beyond_those_A": 3.75, "Voronoi_volume_A3": 14.5, "from_the_nearest_Mo_site_A": 1.69}, "W_to_that_A": 2.92, "host_atoms_well_off_their_sites": 1, "over_the_lowest_form_eV": {"r²SCAN": 0.23}}, {"form": "F", "W": {"height_A": 1.73, "neighbours_A": {"Mo": [2.6, 2.64, 2.66, 2.7, 2.73, 2.79, 2.81, 3.05, 3.1, 3.14, 3.15]}, "next_atom_beyond_those_A": 3.37, "Voronoi_volume_A3": 16.6, "from_the_nearest_Mo_site_A": 0.24, "Bader_charge_e": -0.1}, "Mo_atom_farthest_off_a_site": {"height_A": 0.1, "neighbours_A": {"Mo": [2.26, 2.55, 2.57, 2.6], "W": [2.6]}, "next_atom_beyond_those_A": 3.0, "Voronoi_volume_A3": 15.9, "from_the_nearest_Mo_site_A": 1.44}, "W_to_that_A": 2.6, "host_atoms_well_off_their_sites": 2, "over_the_lowest_form_eV": {"r²SCAN": 0.26}}, {"form": "G", "W": {"height_A": 0.19, "neighbours_A": {"Mo": [2.34, 2.42, 2.55, 2.62, 2.74, 2.75]}, "next_atom_beyond_those_A": 3.0, "Voronoi_volume_A3": 15.7, "from_the_nearest_Mo_site_A": 1.66, "Bader_charge_e": -0.22}, "host_atoms_well_off_their_sites": 1, "over_the_lowest_form_eV": {"r²SCAN": 0.47}}, {"form": "H", "W": {"height_A": 0.09, "neighbours_A": {"Mo": [2.3, 2.56, 2.58, 2.59, 2.61]}, "next_atom_beyond_those_A": 2.99, "Voronoi_volume_A3": 16.0, "from_the_nearest_Mo_site_A": 1.45, "Bader_charge_e": -0.22}, "host_atoms_well_off_their_sites": 1, "over_the_lowest_form_eV": {"r²SCAN": 0.54}}, {"form": "I", "W": {"height_A": 0.08, "neighbours_A": {"Mo": [2.3, 2.56, 2.58, 2.59, 2.6]}, "next_atom_beyond_those_A": 2.99, "Voronoi_volume_A3": 16.0, "from_the_nearest_Mo_site_A": 1.49, "Bader_charge_e": -0.21}, "host_atoms_well_off_their_sites": 2, "over_the_lowest_form_eV": {"r²SCAN": 0.57}}, {"form": "J", "W": {"height_A": 0.01, "neighbours_A": {"Mo": [2.35, 2.35, 2.58, 2.59, 2.77, 2.77, 2.92, 2.92, 2.96, 2.96]}, "next_atom_beyond_those_A": 3.77, "Voronoi_volume_A3": 14.6, "from_the_nearest_Mo_site_A": 1.67, "Bader_charge_e": -0.39}, "host_atoms_well_off_their_sites": 5, "over_the_lowest_form_eV": {"r²SCAN": 0.57}}, {"form": "K", "W": {"height_A": 1.2, "neighbours_A": {"Mo": [2.51, 2.58, 2.65, 2.72, 2.76, 2.83, 2.86, 2.98, 3.08, 3.09]}, "next_atom_beyond_those_A": 3.24, "Voronoi_volume_A3": 16.3, "from_the_nearest_Mo_site_A": 1.08, "Bader_charge_e": -0.12}, "Mo_atom_farthest_off_a_site": {"height_A": 0.93, "neighbours_A": {"Mo": [2.5, 2.51, 2.51, 2.55, 2.64, 2.76, 2.89], "W": [2.58]}, "next_atom_beyond_those_A": 3.15, "Voronoi_volume_A3": 15.0, "from_the_nearest_Mo_site_A": 1.52}, "W_to_that_A": 2.58, "host_atoms_well_off_their_sites": 3, "over_the_lowest_form_eV": {"r²SCAN": 0.79}}], "main_hops": [{"hop": 1, "between_forms": ["H", "one that isn't listed"], "atoms_that_move_A": [["Mo", 1.1], ["Mo", 0.83]], "Mo_at_the_top": {"height_A": 0.13, "neighbours_A": {"Mo": [2.52, 2.58, 2.63, 2.7, 2.74, 2.75], "W": [2.65]}, "next_atom_beyond_those_A": 3.09, "Voronoi_volume_A3": 16.3, "Bader_charge_e": 0.06}, "top_over_the_lowest_form_eV": {"r²SCAN": 0.65}}, {"hop": 2, "between_forms": ["one that isn't listed", "I"], "atoms_that_move_A": [["W", 1.73], ["Mo", 0.83]], "W_at_the_top": {"height_A": 0.05, "neighbours_A": {"Mo": [2.3, 2.45, 2.61, 2.62, 2.65, 2.91]}, "next_atom_beyond_those_A": 3.01, "Voronoi_volume_A3": 15.6, "Bader_charge_e": -0.25}, "top_over_the_lowest_form_eV": {"r²SCAN": 0.66}}, {"hop": 3, "between_forms": ["H", "J"], "atoms_that_move_A": [["Mo", 1.18], ["Mo", 0.89], ["W", 0.87], ["Mo", 0.87], ["Mo", 0.86]], "W_at_the_top": {"height_A": 0.02, "neighbours_A": {"Mo": [2.31, 2.42, 2.61, 2.63, 2.66, 2.88]}, "next_atom_beyond_those_A": 2.99, "Voronoi_volume_A3": 15.4, "Bader_charge_e": -0.26}, "top_over_its_two_ends_eV": {"r²SCAN": [0.17, 0.14]}, "top_over_the_lowest_form_eV": {"r²SCAN": 0.71}}, {"hop": 4, "between_forms": ["G", "I"], "atoms_that_move_A": [["W", 1.47]], "W_at_the_top": {"height_A": 0.03, "neighbours_A": {"Mo": [2.31, 2.43, 2.61, 2.63, 2.66, 2.89]}, "next_atom_beyond_those_A": 3.01, "Voronoi_volume_A3": 15.5, "Bader_charge_e": -0.26}, "top_over_its_two_ends_eV": {"r²SCAN": [0.25, 0.15]}, "top_over_the_lowest_form_eV": {"r²SCAN": 0.72}}, {"hop": 5, "between_forms": ["F", "K"], "atoms_that_move_A": [["W", 1.64], ["Mo", 1.54], ["Mo", 1.23], ["Mo", 1.05]], "W_at_the_top": {"height_A": 1.48, "neighbours_A": {"Mo": [2.36, 2.49, 2.56, 2.62, 2.82, 2.92, 2.93]}, "next_atom_beyond_those_A": 3.05, "Voronoi_volume_A3": 16.1, "Bader_charge_e": -0.21}, "top_over_its_two_ends_eV": {"r²SCAN": [1.36, 0.84]}, "top_over_the_lowest_form_eV": {"r²SCAN": 1.63}}, {"hop": 6, "between_forms": ["D", "E"], "atoms_that_move_A": [["Mo", 2.62], ["Mo", 2.59], ["Mo", 2.52]], "Mo_at_the_top": {"height_A": 0.83, "neighbours_A": {"Mo": [2.37, 2.46, 2.52, 2.84, 2.93], "W": [2.62]}, "next_atom_beyond_those_A": 3.04, "Voronoi_volume_A3": 15.9, "Bader_charge_e": -0.09}, "top_over_its_two_ends_eV": {"r²SCAN": [1.58, 1.41]}, "top_over_the_lowest_form_eV": {"r²SCAN": 1.64}}], "lowest_route_along_[001]": {"highest_hop": 4, "migration_barrier_eV": {"r²SCAN": 0.72, "PBEsol": 0.77, "RPBE": 0.72}}, "lowest_route_along_[1-20]": {"hops_in_a_repeat": 17, "repeat_A": {"[001]": 0.0, "[1-20]": 7.05}, "highest_hop": 6, "migration_barrier_eV": {"r²SCAN": 1.64, "PBEsol": 1.59, "RPBE": 1.52}}}], "result": {"in the perfect crystal": {"carried_in_r²SCAN_by": "W in place of Mo, with one Mo vacancy", "activation_energy_eV": {"r²SCAN": 4.71, "PBEsol": 4.47, "RPBE": 4.21}}, "along [001]": {"carried_in_r²SCAN_by": "W as an interstitial, or on a site beside an interstitial Mo atom", "activation_energy_eV": {"r²SCAN": 2.86, "PBEsol": 2.89, "RPBE": 2.71}}, "along [1-20]": {"carried_in_r²SCAN_by": "W in place of Mo, with one Mo vacancy", "activation_energy_eV": {"r²SCAN": 3.38, "PBEsol": 3.39, "RPBE": 3.1}}, "segregation_energy_eV_negative_if_bound": {"r²SCAN": -0.01, "PBEsol": -0.02, "RPBE": -0.01}, "easiest_top_over_the_lowest_state_in_the_perfect_crystal_eV": {"r²SCAN": 2.85, "PBEsol": 2.88, "RPBE": 2.7}, "easiest_direction_less_the_perfect_crystal_eV": {"r²SCAN": -1.85, "PBEsol": -1.58, "RPBE": -1.5}, "agreement": "The methods agree on the sign. In r²SCAN, PBEsol and RPBE the activation energy is lower along the boundary. They span 0.35 eV, or 19% of the largest.", "with_the_segregation_energy_counted": {"about": "That difference plus the segregation energy is the change in the activation energy of the flux of W, while it's dilute and in equilibrium with the perfect crystal. A strongly bound one soon fills its sites, and then gains less.", "easiest_direction_less_the_perfect_crystal_eV": {"r²SCAN": -1.86, "PBEsol": -1.6, "RPBE": -1.51}, "agreement": "The methods agree on the sign. In r²SCAN, PBEsol and RPBE that flux has a lower activation energy along the boundary. They span 0.35 eV, or 19% of the largest."}, "log10_rates": {"about": "The common logarithm of (kT/h) exp(−E/kT), per second, with that activation energy as E. The prefactor is assumed, and entropies and correlation are left out, so it may be off by a few powers of ten.", "at_100_C": {"easiest direction": {"r²SCAN": -25.7, "PBEsol": -26.1, "RPBE": -23.7, "spread": 2.4}, "perfect crystal": {"r²SCAN": -50.7, "PBEsol": -47.5, "RPBE": -44.0, "spread": 6.7}}, "at_400_C": {"easiest direction": {"r²SCAN": -8.3, "PBEsol": -8.5, "RPBE": -7.1, "spread": 1.4}, "perfect crystal": {"r²SCAN": -22.1, "PBEsol": -20.3, "RPBE": -18.4, "spread": 3.7}}}}, "structures": {"of": "W as an interstitial, or on a site beside an interstitial Mo atom, at the boundary, relaxed in r²SCAN", "cell_A": [[12.6031, 0.0, 0.0], [0.0, 7.0453, 0.0], [0.0, 0.0, 26.1918]], "boundary_at_z_A": 13.1, "symbols": "Mo Mo Mo Mo Mo Mo Mo Mo Mo Mo Mo Mo Mo Mo Mo Mo Mo Mo Mo Mo Mo Mo Mo Mo Mo Mo Mo Mo Mo Mo Mo Mo Mo Mo Mo Mo Mo Mo Mo Mo Mo Mo Mo Mo Mo Mo Mo Mo Mo Mo Mo Mo Mo Mo Mo Mo Mo Mo Mo Mo Mo Mo Mo Mo Mo Mo Mo Mo Mo Mo Mo Mo Mo Mo Mo Mo Mo Mo Mo Mo Mo Mo Mo Mo Mo Mo Mo Mo Mo Mo Mo Mo Mo Mo Mo Mo Mo Mo Mo Mo Mo Mo Mo Mo Mo Mo Mo Mo Mo Mo Mo Mo Mo Mo Mo Mo Mo Mo Mo Mo Mo Mo Mo Mo Mo Mo Mo Mo Mo Mo Mo Mo Mo Mo Mo Mo Mo Mo Mo Mo Mo Mo Mo Mo Mo Mo W", "lowest_form_A": [[9.45, 1.68, 0.0], [4.4, 1.76, 0.13], [6.96, 1.77, 0.29], [11.81, 4.15, 1.01], [2.4, 4.18, 1.03], [8.64, 4.18, 1.04], [5.54, 4.22, 1.05], [0.78, 6.44, 1.41], [10.29, 6.4, 1.43], [3.93, 6.38, 1.48], [7.13, 6.35, 1.51], [11.78, 6.35, 24.68], [2.38, 6.38, 24.72], [8.61, 6.4, 24.76], [5.52, 6.44, 24.79], [0.76, 4.22, 25.15], [10.26, 4.18, 25.15], [3.9, 4.18, 25.16], [7.09, 4.15, 25.18], [11.94, 1.77, 25.9], [1.9, 1.76, 26.06], [11.82, 1.43, 2.26], [2.43, 1.42, 2.36], [8.66, 1.4, 2.44], [5.53, 1.4, 2.47], [0.81, 3.54, 3.01], [10.24, 3.54, 3.02], [3.98, 3.55, 3.05], [7.09, 3.54, 3.07], [11.84, 5.68, 3.64], [2.38, 5.68, 3.67], [8.68, 5.67, 3.7], [5.53, 5.68, 3.72], [0.8, 0.72, 4.38], [10.27, 0.71, 4.39], [3.95, 0.72, 4.42], [7.1, 0.72, 4.44], [11.83, 2.86, 5.08], [2.37, 2.86, 5.11], [8.68, 2.86, 5.14], [5.52, 2.87, 5.16], [0.8, 4.96, 5.78], [10.26, 4.96, 5.78], [3.95, 4.97, 5.8], [7.1, 4.97, 5.82], [11.83, 7.08, 6.47], [2.37, 0.04, 6.49], [8.68, 7.08, 6.51], [5.52, 0.03, 6.55], [0.79, 2.15, 7.19], [10.26, 2.15, 7.2], [3.94, 2.16, 7.22], [7.1, 2.16, 7.23], [11.83, 4.26, 7.85], [2.36, 4.27, 7.88], [8.69, 4.27, 7.89], [5.52, 4.27, 7.95], [0.78, 6.39, 8.59], [10.26, 6.39, 8.59], [3.95, 6.39, 8.6], [7.1, 6.39, 8.61], [11.82, 1.45, 9.32], [2.33, 1.46, 9.27], [8.71, 1.46, 9.29], [2.29, 5.68, 10.61], [10.27, 3.57, 9.98], [3.92, 3.6, 9.98], [7.12, 3.6, 9.99], [11.82, 5.7, 10.57], [3.68, 7.8, 11.32], [8.75, 5.68, 10.62], [5.52, 5.66, 10.82], [0.75, 0.73, 11.61], [10.29, 0.73, 11.61], [5.49, 0.38, 12.94], [7.35, 0.76, 11.34], [11.82, 2.9, 12.06], [2.31, 2.95, 12.04], [8.72, 2.95, 12.04], [5.52, 2.94, 11.96], [0.52, 5.36, 12.86], [10.51, 5.34, 12.86], [3.04, 5.36, 13.09], [7.99, 5.36, 13.1], [5.52, 4.91, 13.67], [0.82, 2.89, 14.12], [10.21, 2.89, 14.12], [3.95, 2.73, 14.14], [7.08, 2.73, 14.14], [11.82, 0.61, 14.5], [2.36, 0.62, 14.54], [8.68, 0.62, 14.55], [5.53, 0.63, 15.22], [0.84, 5.62, 15.42], [10.19, 5.61, 15.42], [3.92, 5.58, 15.63], [7.12, 5.57, 15.64], [11.81, 3.5, 16.13], [2.38, 3.48, 16.17], [8.64, 3.47, 16.18], [5.51, 3.46, 16.31], [0.77, 1.36, 16.78], [10.24, 1.36, 16.78], [3.87, 1.37, 16.98], [7.15, 1.37, 16.99], [11.81, 6.33, 17.5], [2.34, 6.32, 17.57], [8.68, 6.31, 17.58], [5.51, 6.26, 17.73], [0.77, 4.19, 18.24], [10.24, 4.19, 18.24], [3.93, 4.18, 18.34], [7.09, 4.18, 18.35], [11.8, 2.09, 18.92], [2.33, 2.09, 18.98], [8.68, 2.08, 18.99], [5.51, 2.07, 19.06], [0.77, -0.02, 19.63], [10.24, 7.02, 19.64], [3.92, -0.03, 19.73], [7.09, 7.01, 19.75], [11.8, 4.92, 20.34], [2.35, 4.92, 20.39], [8.67, 4.91, 20.4], [5.51, 4.9, 20.46], [0.77, 2.82, 21.02], [10.23, 2.82, 21.04], [3.92, 2.81, 21.1], [7.09, 2.81, 21.13], [11.8, 0.68, 21.74], [2.35, 0.68, 21.78], [8.65, 0.67, 21.8], [5.5, 0.67, 21.83], [0.77, 5.64, 22.46], [10.23, 5.64, 22.48], [3.92, 5.65, 22.53], [7.08, 5.65, 22.56], [11.82, 3.52, 23.11], [2.33, 3.52, 23.15], [8.67, 3.51, 23.17], [5.49, 3.5, 23.2], [0.77, 1.37, 23.72], [10.25, 1.38, 23.75], [3.87, 1.39, 23.84], [7.09, 1.41, 23.93], [0.76, 3.56, 9.98], [5.52, 1.43, 9.35]], "top_of_the_easiest_route_A": [[9.45, 1.68, 0.0], [4.4, 1.76, 0.13], [6.96, 1.77, 0.29], [11.81, 4.15, 1.01], [2.4, 4.18, 1.03], [8.64, 4.18, 1.04], [5.54, 4.22, 1.05], [0.78, 6.44, 1.41], [10.29, 6.4, 1.43], [3.93, 6.38, 1.48], [7.13, 6.35, 1.51], [11.78, 6.35, 24.68], [2.38, 6.38, 24.72], [8.61, 6.4, 24.76], [5.52, 6.44, 24.79], [0.76, 4.22, 25.15], [10.26, 4.18, 25.15], [3.9, 4.18, 25.16], [7.09, 4.15, 25.18], [11.94, 1.77, 25.9], [1.9, 1.76, 26.06], [11.84, 1.42, 2.27], [2.44, 1.41, 2.36], [8.68, 1.4, 2.44], [5.54, 1.38, 2.46], [0.82, 3.53, 3.02], [10.26, 3.53, 3.03], [3.98, 3.53, 3.04], [7.11, 3.53, 3.06], [11.86, 5.67, 3.66], [2.39, 5.67, 3.68], [8.71, 5.66, 3.7], [5.55, 5.66, 3.7], [0.82, 0.7, 4.39], [10.3, 0.7, 4.41], [3.96, 0.7, 4.41], [7.14, 0.7, 4.42], [11.86, 2.84, 5.1], [2.39, 2.84, 5.12], [8.72, 2.84, 5.13], [5.55, 2.85, 5.14], [0.83, 4.94, 5.8], [10.3, 4.94, 5.8], [3.97, 4.94, 5.78], [7.14, 4.95, 5.81], [11.87, 7.05, 6.5], [2.39, -0.0, 6.5], [8.73, 7.05, 6.52], [5.56, 0.0, 6.49], [0.81, 2.12, 7.21], [10.3, 2.12, 7.23], [3.98, 2.13, 7.18], [7.17, 2.13, 7.19], [11.87, 4.22, 7.91], [2.4, 4.23, 7.92], [8.74, 4.22, 7.89], [5.57, 4.24, 7.89], [0.84, 6.34, 8.64], [10.31, 6.36, 8.62], [3.97, 6.3, 8.51], [7.16, 6.35, 8.6], [11.87, 1.39, 9.37], [2.34, 1.41, 9.24], [8.74, 1.4, 9.35], [5.68, 1.45, 9.18], [0.84, 3.52, 10.05], [10.28, 3.53, 10.01], [4.0, 3.58, 9.99], [7.16, 3.53, 10.01], [11.85, 5.65, 10.66], [2.44, 5.59, 10.84], [8.72, 5.67, 10.59], [5.64, 5.62, 10.68], [0.93, 0.62, 11.63], [10.32, 0.71, 11.59], [4.13, 0.76, 10.88], [7.13, 0.65, 11.58], [11.82, 2.88, 12.06], [2.42, 2.78, 12.07], [8.68, 2.83, 12.05], [5.57, 2.73, 12.07], [-0.18, 5.37, 13.17], [10.01, 5.31, 12.82], [2.28, 5.07, 13.55], [7.48, 5.28, 12.95], [4.99, 4.98, 13.19], [0.76, 2.87, 14.18], [10.24, 2.92, 14.12], [3.87, 2.83, 14.27], [7.06, 2.84, 14.16], [11.7, 0.66, 14.55], [2.13, 0.75, 14.9], [8.64, 0.59, 14.53], [5.54, 0.69, 14.78], [0.71, 5.65, 15.63], [10.19, 5.63, 15.42], [3.87, 5.67, 15.62], [7.0, 5.62, 15.49], [11.76, 3.52, 16.18], [2.3, 3.53, 16.27], [8.61, 3.51, 16.16], [5.45, 3.53, 16.22], [0.69, 1.41, 16.92], [10.17, 1.38, 16.8], [3.89, 1.41, 16.95], [7.06, 1.38, 16.87], [11.73, 6.36, 17.57], [2.31, 6.35, 17.64], [8.61, 6.34, 17.55], [5.47, 6.34, 17.61], [0.73, 4.23, 18.32], [10.17, 4.22, 18.26], [3.9, 4.23, 18.34], [7.04, 4.22, 18.29], [11.75, 2.12, 18.97], [2.32, 2.11, 19.02], [8.61, 2.11, 18.95], [5.48, 2.11, 19.0], [0.73, 0.0, 19.69], [10.17, 7.05, 19.65], [3.91, 0.0, 19.72], [7.05, 7.04, 19.7], [11.76, 4.94, 20.38], [2.33, 4.94, 20.41], [8.62, 4.93, 20.38], [5.48, 4.94, 20.42], [0.74, 2.84, 21.05], [10.19, 2.84, 21.05], [3.9, 2.84, 21.1], [7.05, 2.83, 21.09], [11.77, 0.7, 21.76], [2.34, 0.69, 21.79], [8.62, 0.69, 21.78], [5.49, 0.7, 21.81], [0.75, 5.66, 22.49], [10.2, 5.66, 22.48], [3.91, 5.66, 22.53], [7.06, 5.67, 22.54], [11.8, 3.53, 23.12], [2.32, 3.53, 23.15], [8.65, 3.53, 23.16], [5.48, 3.52, 23.18], [0.75, 1.38, 23.73], [10.22, 1.4, 23.75], [3.86, 1.4, 23.84], [7.07, 1.42, 23.92], [3.64, 0.22, 13.07]]}, "notes_on_the_results": {"doubts": ["For W in place of Mo, with one Mo vacancy, at the boundary: in this narrow cell it can travel through its periodic image, by a closed row of displaced atoms or by leaving a part of itself behind, which is no lone defect's route. Such forms, and the hops whose proposed paths do so, were set aside. ", "For W in place of Mo, with one Mo vacancy, at the boundary: its highest hop along [001] moves 4 atoms at once, by 7.0 Å in all, in a cell only 7.0 Å wide, so its barrier may depend on that width.", "For W as an interstitial, or on a site beside an interstitial Mo atom, at the boundary: its highest hop along [1-20] moves 3 atoms at once, by 7.7 Å in all, in a cell only 7.0 Å wide, so its barrier may depend on that width."]}, "run_times": ["search for forms and paths on the learned potential PET-MAD, 35 runs (127 to 147 atoms): 2 to 3,818 s each on 8 vCPUs (AMD EPYC, Intel Xeon).", "search for forms and paths on the learned potential PET-MAD, 3 runs (145 to 147 atoms): 4,300 to 7,598 s each on 16 vCPUs (AMD EPYC, Intel Xeon).", "r²SCAN relaxations of forms, paths and saddles in the DFT code, 237 runs (127 to 147 atoms): 229 to 7,834 s each on 8 vCPUs (AMD EPYC, AMD EPYC 9755, Intel Xeon, Intel Xeon 6975P-C, Intel Xeon Platinum 8488C).", "r²SCAN single point, with a search for lower electronic states, in the DFT code, 37 runs (127 to 147 atoms): 32 to 56 s each on one H100.", "PBEsol stresses of the perfect crystal, for its lattice, in the DFT code (1 atoms): 5 s on 16 vCPUs (AMD EPYC).", "PBEsol single point, with a search for lower electronic states, in the DFT code, 18 runs (127 to 147 atoms): 22 to 35 s each on one H100.", "RPBE stresses of the perfect crystal, for its lattice, in the DFT code (1 atoms): 4 s on 16 vCPUs (AMD EPYC).", "RPBE single point, with a search for lower electronic states, in the DFT code, 18 runs (127 to 147 atoms): 16 to 35 s each on one H100.", "r²SCAN single point, with a search for lower electronic states, in the DFT code (146 atoms): 46 s on one H200.", "r²SCAN single point, with a search for lower electronic states, in the DFT code (128 atoms): 265 s on 16 vCPUs (AMD EPYC).", "PBEsol single point, with a search for lower electronic states, in the DFT code (128 atoms): 200 s on 16 vCPUs (AMD EPYC).", "RPBE single point, with a search for lower electronic states, in the DFT code (128 atoms): 136 s on 16 vCPUs (AMD EPYC)."]}